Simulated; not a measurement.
{"step": "MoHI3* + H* → MoI3* + H2*", "face": "Mo(110)", "about": "Part of a network of reactions for the thermal atomic layer deposition of Mo on itself. The slab was cut from the crystal at rev-vdW-DF2's lattice (a = 3.149 Å), and is 6.7 Å thick, with its lowest 50% of atoms held. In rev-vdW-DF2's tests of this slab with Cl, CO and an adatom, a finer k-mesh than the energies' moved an energy of adsorption by up to 0.03 eV (1.5%), a wider cell (where the site was the same) by 0.02 eV (0.8%), and more held layers by 0.02 eV (0.9%), where the percentages are of those energies' mean size. ", "method": "Plane-wave PAW DFT in our DFT code. rev-vdW-DF2 made the structures and vibrations, from starts that learned potentials proposed, and r²SCAN+rVV10, optB88-vdW and RPBE are single points on those structures. optB88-vdW is close kin to rev-vdW-DF2, so their agreement shows little, and RPBE has no dispersion, so it binds large fragments too weakly. A star marks what is adsorbed. Each fragment is alone in its cell on a clean face, where a film that grows is crowded and rough. Energies are electronic, with no zero-point energy unless they say so. The slab is Mo64, with its lowest 32 atoms held, in a cell of 1.12 nm² by 22.5 Å, with a dipole correction. Its k-mesh is 2×2 shifted for structures and 3×3 for energies, which are extrapolated from a Gaussian smearing of 0.2 eV. Each energy had a search for lower electronic states. rev-vdW-DF2's also tested for a magnet, and the other methods have spin only where it found one. Reactants and products are each at their lowest found, and apart, from runs that aren't among those timed here. For a metal complex that any cycle doses, a whole silane, H2, O2, O3 and N2O, that is only among the forms in which it lands from the gas.", "search": "The learned potential PET-MAD began 36 scans and 80 guesses with the bonds half made, and refined the lowest.", "known_errors": ["Against 9 binding energies of H, O and small molecules on Ru, Rh and Ir, derived from measurements, the mean absolute error was 0.33 eV (29% of the mean size) in rev-vdW-DF2, 0.49 (43%) in r²SCAN+rVV10, 0.33 (29%) in optB88-vdW and 0.29 (25%) in RPBE. In rev-vdW-DF2, all of them were too strong. RPBE's error is mostly that of NH₃ and two alkanes, which it binds too weakly or not at all. In rev-vdW-DF2, 7 differences between them of over 0.2 eV (0.61 on average) were 25% off, and 100% had the right sign. So rev-vdW-DF2 missed our pass mark (0.2 eV and 25%, with differences under 50% off and 85% right in sign). Trends between faces are barely tested. No measured case had a halogen, a precursor or a large ligand, or was on Mo or a compound.", "In all 26 whole reactions that were checked against tabulated enthalpies (of metal halides, carbonyls and RuO₄), all four methods put the way from the gaseous precursor to the film too far uphill, by a mean 1.6 to 1.9 eV a molecule (47% to 57% of the mean size). Their spread doesn't show this error, and how it's shared among the steps is unknown.", "A random 162 steps were searched again on PET-MAD alone, about three times as hard and from another seed. In rev-vdW-DF2 its top was over 0.1 eV lower (about 14% of a typical barrier) in 24, and that much higher in 11. Only 10 of the lower ones were converged saddles that lead to the products, and those were at most 0.5 eV lower.", "As a test of the program alone, VASP made r²SCAN+rVV10 single points on the same structures for 1099 steps of smaller fragments without spin. Its barriers differed from our DFT code's by a mean 0.004 eV (0.6% of their mean size), and by at most 0.03."], "outcome": "Its barrier is unknown, which doesn't show that the step is slow. The search with the potential found no path from these reactants to these products.", "reaction_energy_eV": {"rev-vdW-DF2": 0.88, "r²SCAN+rVV10": 0.98, "optB88-vdW": 0.88, "RPBE": 0.82, "range": "0.16 eV, 18% of their mean size (0.10 eV without RPBE)", "signs": "agree"}, "doubts": ["Some of these results are doubtful; see the notes after them."], "notes_on_the_results": {"doubts": ["MoI3* is 0.79 eV higher in rev-vdW-DF2 in the lowest pose found with no bond past the usual limit."]}, "run_times": ["a search for a fragment's poses with the learned potential PET-MAD (69 atoms): 392 s on 16 vCPUs (AMD EPYC).", "a search for a step's saddles with the learned potential PET-MAD (70 atoms): 1,622 s on 16 vCPUs (Intel Xeon)."]}